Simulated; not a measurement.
{"material": "amorphous Zr₀.₈Ti₀.₂O₁.₄₅N₀.₃₆ on 4H-SiC", "family": "amorphous insulators on GaN and silicon carbide", "design": {"channel": "4H-SiC", "host": "Zr", "guest": "Ti", "share": 0.2, "nitrogen": 0.2}, "what": "one periodic stack of amorphous Zr₀.₈Ti₀.₂O₁.₄₅N₀.₃₆ and 4H-SiC(0001), with two interfaces", "formula": "Ti7Zr28C120H24N16O58Si120", "method": "Quenched from the melt with the learned potential PET-MAD, and partly relaxed in r²SCAN with the channel's inner planes held. The barriers use this stack's line-up, HSE06 edges for the channel, and dielectric-dependent PBE0 edges for the vibrating glass. The channel is two mirrored halves, whose backs are capped with hydrogen and face each other across a gap.", "check_against_measurements": {"summary": "Barriers for holes were compared with 18 photoemission values from three groups, mostly of simple oxides on GaN. A change of insulator within one group's values was 0.63 eV off, against 1.03 eV for predicting no change, but among the metal oxides alone it was hardly better than predicting no change. Barriers for electrons failed the same check (1.6 eV off, no better than no change), and oxynitrides, the interface's own dipole and the other properties are unchecked.", "properties": {"barrier for holes": {"bar": "missed, with an error in a change of 0.63 eV, where 0.5 was allowed and predicting no change gives 1.03", "least_change_taken_as_resolved": "0.65 eV"}}, "failed": {"barrier for electrons": "an error in a change of 1.63 eV, against a bar of 0.50 and 1.60 for predicting no change"}}, "known_limit": "Against 12 measured cases on GaN and SiC, ten of this method's conduction edges were within about 0.8 eV, as often high as low. MgO's was about 3 eV too low, and that of an oxide of Al and Ti 1.5 eV too high. So a change in the barrier for electrons between insulators was no better than predicting none.", "caveats": ["By our own rule, a cell is partly crystallised if its cations' strongest Bragg peak is over half a perfect crystal's. Glassy ones have 0.15 to 0.4 of it, and some lie between.", "The hybrid's gaps of these glasses can miss those of real films by about 2 eV either way. Silica's is 9.9 eV against a measured 8.9 (Afanas'ev and Stesmans, 2000), and MgO's barriers on GaN are 2.3 eV for holes and 0.1 for electrons, against a measured 1.2 and 2.8 (Supardan and colleagues, 2019)."], "quench_ps": 13.8, "partly_crystallised": false, "strongest_bragg_peak_of_the_cations": 0.296, "barriers_ev": {"electrons": 0.105, "holes": 0.885}, "r2scan_gap_at_one_k_point_ev": 1.648, "largest_force_left_ev_angstrom": 0.097, "structure_from_learned_potential": {"lattice_angstrom": [[9.228, 5.328, 0.0], [-9.228, 5.328, 0.0], [0.0, 0.0, 43.775]], "sites_fractional": [["Si", 0.0016, 0.5018, 0.6237], ["Si", 0.1682, 0.8345, 0.6253], ["Si", 0.9974, 0.0006, 0.6291], ["Si", 0.1663, 0.3373, 0.629], ["Si", 0.3354, 0.6666, 0.6262], ["Si", 0.3308, 0.1668, 0.6269], ["Si", 0.5004, 0.4979, 0.6265], ["Si", 0.6637, 0.8343, 0.6253], ["Si", 0.4975, 0.0007, 0.6257], ["Si", 0.6675, 0.3322, 0.6253], ["Si", 0.8343, 0.6674, 0.6271], ["Si", 0.8322, 0.1673, 0.6254], ["C", 0.1688, 0.6685, 0.6113], ["C", 0.3317, 0.0017, 0.6117], ["C", 0.1643, 0.1678, 0.6136], ["C", 0.3333, 0.4992, 0.612], ["C", 0.4984, 0.8348, 0.6115], ["C", 0.4989, 0.3306, 0.6117], ["C", 0.6675, 0.6671, 0.6122], ["C", 0.8334, 0.0006, 0.6122], ["C", 0.6654, 0.1653, 0.6114], ["C", 0.8334, 0.5015, 0.6116], ["C", 0.0003, 0.8351, 0.6128], ["C", 0.0005, 0.3342, 0.6117], ["Si", 0.1673, 0.6671, 0.5682], ["Si", 0.3329, 0.0006, 0.5684], ["Si", 0.1661, 0.167, 0.5696], ["Si", 0.3329, 0.4993, 0.569], ["Si", 0.4997, 0.8335, 0.5684], ["Si", 0.4992, 0.3325, 0.5687], ["Si", 0.6669, 0.6666, 0.5689], ["Si", 0.8339, 0.0002, 0.5689], ["Si", 0.6662, 0.1661, 0.5684], ["Si", 0.833, 0.5005, 0.5684], ["Si", 0.9998, 0.834, 0.569], ["Si", 0.0007, 0.3333, 0.5686], ["C", 0.1667, 0.5, 0.5542], ["C", 0.3333, 0.8333, 0.5542], ["C", 0.1667, 1.0, 0.5542], ["C", 0.3333, 0.3333, 0.5542], ["C", 0.5, 0.6667, 0.5542], ["C", 0.5, 0.1667, 0.5542], ["C", 0.6667, 0.5, 0.5542], ["C", 0.8333, 0.8333, 0.5542], ["C", 0.6667, 1.0, 0.5542], ["C", 0.8333, 0.3333, 0.5542], ["C", 0.0, 0.6667, 0.5542], ["C", 0.0, 0.1667, 0.5542], ["Si", 0.1667, 0.5, 0.511], ["Si", 0.3333, 0.8333, 0.511], ["Si", 0.1667, 1.0, 0.511], ["Si", 0.3333, 0.3333, 0.511], ["Si", 0.5, 0.6667, 0.511], ["Si", 0.5, 0.1667, 0.511], ["Si", 0.6667, 0.5, 0.511], ["Si", 0.8333, 0.8333, 0.511], ["Si", 0.6667, 1.0, 0.511], ["Si", 0.8333, 0.3333, 0.511], ["Si", 0.0, 0.6667, 0.511], ["Si", 0.0, 0.1667, 0.511], ["C", 0.1667, 0.6667, 0.4966], ["C", 0.3333, 0.0, 0.4966], ["C", 0.1667, 0.1667, 0.4966], ["C", 0.3333, 0.5, 0.4966], ["C", 0.5, 0.8333, 0.4966], ["C", 0.5, 0.3333, 0.4966], ["C", 0.6667, 0.6667, 0.4966], ["C", 0.8333, 0.0, 0.4966], ["C", 0.6667, 0.1667, 0.4966], ["C", 0.8333, 0.5, 0.4966], ["C", 0.0, 0.8333, 0.4966], ["C", 0.0, 0.3333, 0.4966], ["Si", 0.1667, 0.6667, 0.4535], ["Si", 0.3333, 0.0, 0.4535], ["Si", 0.1667, 0.1667, 0.4535], ["Si", 0.3333, 0.5, 0.4535], ["Si", 0.5, 0.8333, 0.4535], ["Si", 0.5, 0.3333, 0.4535], ["Si", 0.6667, 0.6667, 0.4535], ["Si", 0.8333, 0.0, 0.4535], ["Si", 0.6667, 0.1667, 0.4535], ["Si", 0.8333, 0.5, 0.4535], ["Si", 0.0, 0.8333, 0.4535], ["Si", 0.0, 0.3333, 0.4535], ["C", 1.0, 0.5, 0.4392], ["C", 0.1667, 0.8333, 0.4392], ["C", 0.0, 0.0, 0.4392], ["C", 0.1667, 0.3333, 0.4392], ["C", 0.3333, 0.6667, 0.4392], ["C", 0.3333, 0.1667, 0.4392], ["C", 0.5, 0.5, 0.4392], ["C", 0.6667, 0.8333, 0.4392], ["C", 0.5, 1.0, 0.4392], ["C", 0.6667, 0.3333, 0.4392], ["C", 0.8333, 0.6667, 0.4392], ["C", 0.8333, 0.1667, 0.4392], ["Si", 1.0, 0.5, 0.3959], ["Si", 0.1667, 0.8333, 0.3959], ["Si", 0.0, 0.0, 0.3959], ["Si", 0.1667, 0.3333, 0.3959], ["Si", 0.3333, 0.6667, 0.3959], ["Si", 0.3333, 0.1667, 0.3959], ["Si", 0.5, 0.5, 0.3959], ["Si", 0.6667, 0.8333, 0.3959], ["Si", 0.5, 1.0, 0.3959], ["Si", 0.6667, 0.3333, 0.3959], ["Si", 0.8333, 0.6667, 0.3959], ["Si", 0.8333, 0.1667, 0.3959], ["C", 0.1667, 0.6667, 0.3815], ["C", 0.3333, 0.0, 0.3815], ["C", 0.1667, 0.1667, 0.3815], ["C", 0.3333, 0.5, 0.3815], ["C", 0.5, 0.8333, 0.3815], ["C", 0.5, 0.3333, 0.3815], ["C", 0.6667, 0.6667, 0.3815], ["C", 0.8333, 0.0, 0.3815], ["C", 0.6667, 0.1667, 0.3815], ["C", 0.8333, 0.5, 0.3815], ["C", 0.0, 0.8333, 0.3815], ["C", 0.0, 0.3333, 0.3815], ["H", 0.1667, 0.6667, 0.3571], ["H", 0.3333, 0.0, 0.3571], ["H", 0.1667, 0.1667, 0.3571], ["H", 0.3333, 0.5, 0.3571], ["H", 0.5, 0.8333, 0.3571], ["H", 0.5, 0.3333, 0.3571], ["H", 0.6667, 0.6667, 0.3571], ["H", 0.8333, 0.0, 0.3571], ["H", 0.6667, 0.1667, 0.3571], ["H", 0.8333, 0.5, 0.3571], ["H", 0.0, 0.8333, 0.3571], ["H", 0.0, 0.3333, 0.3571], ["Si", 0.9997, 0.5018, 0.999], ["Si", 0.1669, 0.8404, 0.9969], ["Si", 0.0031, 0.005, 0.9993], ["Si", 0.1665, 0.3366, 0.9975], ["Si", 0.3345, 0.6675, 0.0081], ["Si", 0.3367, 0.1715, 0.9987], ["Si", 0.5052, 0.5013, 0.0011], ["Si", 0.6716, 0.8362, 0.9997], ["Si", 0.4957, 0.9986, 0.9996], ["Si", 0.6688, 0.3356, 0.0016], ["Si", 0.8367, 0.6689, 0.001], ["Si", 0.8356, 0.1729, 0.9986], ["C", 0.1675, 0.6713, 0.0126], ["C", 0.3322, 0.0017, 0.0137], ["C", 0.1695, 0.1725, 0.0133], ["C", 0.334, 0.5001, 0.0142], ["C", 0.5022, 0.835, 0.0141], ["C", 0.5014, 0.3344, 0.0153], ["C", 0.6693, 0.6698, 0.0144], ["C", 0.8359, 0.0044, 0.0137], ["C", 0.665, 0.1645, 0.014], ["C", 0.8366, 0.5018, 0.015], ["C", 0.0031, 0.8379, 0.0141], ["C", 0.0031, 0.338, 0.0135], ["Si", 0.1658, 0.6678, 0.0577], ["Si", 0.3327, 0.0008, 0.057], ["Si", 0.1669, 0.1677, 0.0568], ["Si", 0.3329, 0.4987, 0.0582], ["Si", 0.5012, 0.8345, 0.0583], ["Si", 0.5001, 0.3329, 0.0578], ["Si", 0.6678, 0.6674, 0.0575], ["Si", 0.8344, 0.001, 0.057], ["Si", 0.6662, 0.1661, 0.0572], ["Si", 0.8339, 0.4999, 0.0578], ["Si", 0.0012, 0.835, 0.0572], ["Si", 0.0002, 0.3336, 0.0569], ["C", 0.1667, 0.5, 0.0718], ["C", 0.3333, 0.8333, 0.0718], ["C", 0.1667, 1.0, 0.0718], ["C", 0.3333, 0.3333, 0.0718], ["C", 0.5, 0.6667, 0.0718], ["C", 0.5, 0.1667, 0.0718], ["C", 0.6667, 0.5, 0.0718], ["C", 0.8333, 0.8333, 0.0718], ["C", 0.6667, 1.0, 0.0718], ["C", 0.8333, 0.3333, 0.0718], ["C", 0.0, 0.6667, 0.0718], ["C", 0.0, 0.1667, 0.0718], ["Si", 0.1667, 0.5, 0.115], ["Si", 0.3333, 0.8333, 0.115], ["Si", 0.1667, 1.0, 0.115], ["Si", 0.3333, 0.3333, 0.115], ["Si", 0.5, 0.6667, 0.115], ["Si", 0.5, 0.1667, 0.115], ["Si", 0.6667, 0.5, 0.115], ["Si", 0.8333, 0.8333, 0.115], ["Si", 0.6667, 1.0, 0.115], ["Si", 0.8333, 0.3333, 0.115], ["Si", 0.0, 0.6667, 0.115], ["Si", 0.0, 0.1667, 0.115], ["C", 0.1667, 0.6667, 0.1294], ["C", 0.3333, 0.0, 0.1294], ["C", 0.1667, 0.1667, 0.1294], ["C", 0.3333, 0.5, 0.1294], ["C", 0.5, 0.8333, 0.1294], ["C", 0.5, 0.3333, 0.1294], ["C", 0.6667, 0.6667, 0.1294], ["C", 0.8333, 0.0, 0.1294], ["C", 0.6667, 0.1667, 0.1294], ["C", 0.8333, 0.5, 0.1294], ["C", 0.0, 0.8333, 0.1294], ["C", 0.0, 0.3333, 0.1294], ["Si", 0.1667, 0.6667, 0.1726], ["Si", 0.3333, 0.0, 0.1726], ["Si", 0.1667, 0.1667, 0.1726], ["Si", 0.3333, 0.5, 0.1726], ["Si", 0.5, 0.8333, 0.1726], ["Si", 0.5, 0.3333, 0.1726], ["Si", 0.6667, 0.6667, 0.1726], ["Si", 0.8333, 0.0, 0.1726], ["Si", 0.6667, 0.1667, 0.1726], ["Si", 0.8333, 0.5, 0.1726], ["Si", 0.0, 0.8333, 0.1726], ["Si", 0.0, 0.3333, 0.1726], ["C", 1.0, 0.5, 0.1868], ["C", 0.1667, 0.8333, 0.1868], ["C", 0.0, 0.0, 0.1868], ["C", 0.1667, 0.3333, 0.1868], ["C", 0.3333, 0.6667, 0.1868], ["C", 0.3333, 0.1667, 0.1868], ["C", 0.5, 0.5, 0.1868], ["C", 0.6667, 0.8333, 0.1868], ["C", 0.5, 1.0, 0.1868], ["C", 0.6667, 0.3333, 0.1868], ["C", 0.8333, 0.6667, 0.1868], ["C", 0.8333, 0.1667, 0.1868], ["Si", 1.0, 0.5, 0.2301], ["Si", 0.1667, 0.8333, 0.2301], ["Si", 0.0, 0.0, 0.2301], ["Si", 0.1667, 0.3333, 0.2301], ["Si", 0.3333, 0.6667, 0.2301], ["Si", 0.3333, 0.1667, 0.2301], ["Si", 0.5, 0.5, 0.2301], ["Si", 0.6667, 0.8333, 0.2301], ["Si", 0.5, 1.0, 0.2301], ["Si", 0.6667, 0.3333, 0.2301], ["Si", 0.8333, 0.6667, 0.2301], ["Si", 0.8333, 0.1667, 0.2301], ["C", 0.1667, 0.6667, 0.2445], ["C", 0.3333, 0.0, 0.2445], ["C", 0.1667, 0.1667, 0.2445], ["C", 0.3333, 0.5, 0.2445], ["C", 0.5, 0.8333, 0.2445], ["C", 0.5, 0.3333, 0.2445], ["C", 0.6667, 0.6667, 0.2445], ["C", 0.8333, 0.0, 0.2445], ["C", 0.6667, 0.1667, 0.2445], ["C", 0.8333, 0.5, 0.2445], ["C", 0.0, 0.8333, 0.2445], ["C", 0.0, 0.3333, 0.2445], ["H", 0.1667, 0.6667, 0.2689], ["H", 0.3333, 0.0, 0.2689], ["H", 0.1667, 0.1667, 0.2689], ["H", 0.3333, 0.5, 0.2689], ["H", 0.5, 0.8333, 0.2689], ["H", 0.5, 0.3333, 0.2689], ["H", 0.6667, 0.6667, 0.2689], ["H", 0.8333, 0.0, 0.2689], ["H", 0.6667, 0.1667, 0.2689], ["H", 0.8333, 0.5, 0.2689], ["H", 0.0, 0.8333, 0.2689], ["H", 0.0, 0.3333, 0.2689], ["Zr", 0.155, 0.1708, 0.6936], ["O", 0.0209, 0.2356, 0.827], ["O", 0.4776, 0.9792, 0.9621], ["N", 0.8083, 0.1923, 0.787], ["N", 0.8861, 0.6638, 0.8511], ["N", 0.3408, 0.1732, 0.9592], ["N", 0.5024, 0.4878, 0.6651], ["Zr", 0.853, 0.8106, 0.8736], ["Zr", 0.7995, 0.8236, 0.6895], ["Zr", 0.8054, 0.4044, 0.758], ["Zr", 0.0888, 0.2287, 0.8721], ["N", 0.5133, 0.3239, 0.9046], ["O", 0.0089, 0.0079, 0.8544], ["O", 0.9479, 0.0222, 0.7818], ["N", 0.1585, 0.3425, 0.6691], ["N", 0.5462, 0.3376, 0.8421], ["O", 0.8569, 0.8127, 0.7333], ["O", 0.333, 0.0173, 0.908], ["O", 0.2047, 0.2671, 0.7797], ["Zr", 0.5854, 0.0631, 0.7423], ["O", 0.1764, 0.353, 0.9597], ["O", 0.6615, 0.7359, 0.7895], ["O", 0.7726, 0.2444, 0.7242], ["N", 0.9881, 0.9959, 0.6692], ["Ti", 0.1356, 0.619, 0.7425], ["O", 0.4975, 0.4463, 0.7802], ["O", 0.0071, 0.513, 0.9613], ["Ti", 0.1539, 0.0047, 0.9361], ["O", 0.6592, 0.8356, 0.6625], ["N", 0.1617, 0.8442, 0.9571], ["O", 0.149, 0.6758, 0.9059], ["O", 0.6891, 0.9569, 0.7447], ["O", 0.0786, 0.8783, 0.8027], ["O", 0.0059, 0.5104, 0.6619], ["O", 0.6688, 0.4555, 0.7286], ["O", 0.3547, 0.344, 0.7168], ["O", 0.6913, 0.8621, 0.893], ["O", 0.3424, 0.6644, 0.6632], ["Zr", 0.4547, 0.4624, 0.8274], ["Ti", 0.3473, 0.9653, 0.6928], ["O", 0.6147, 0.0673, 0.9119], ["O", 0.9166, 0.157, 0.9033], ["Zr", 0.007, 0.2382, 0.7672], ["O", 0.4786, 0.0, 0.6631], ["Ti", 0.0062, 0.6657, 0.6849], ["O", 0.422, 0.5614, 0.9121], ["O", 0.7336, 0.2126, 0.8503], ["O", 0.2022, 0.7583, 0.8394], ["O", 0.0188, 0.2176, 0.7216], ["Zr", 0.3341, 0.844, 0.9225], ["Zr", 0.3578, 0.3691, 0.9324], ["O", 0.4494, 0.1438, 0.7163], ["Zr", 0.1276, 0.0987, 0.8133], ["Zr", 0.7109, 0.478, 0.8735], ["O", 0.846, 0.665, 0.9645], ["Zr", 0.7241, 0.9473, 0.7902], ["O", 0.0138, 0.0109, 0.9616], ["O", 0.2089, 0.1825, 0.9051], ["N", 0.4105, 0.7979, 0.8827], ["O", 0.114, 0.7813, 0.7194], ["Zr", 0.0413, 0.8623, 0.7555], ["O", 0.8609, 0.4417, 0.9074], ["N", 0.8434, 0.1886, 0.9598], ["Ti", 0.8912, 0.3131, 0.8249], ["O", 0.6675, 0.3329, 0.9647], ["Zr", 0.3086, 0.9103, 0.8067], ["O", 0.1299, 0.4197, 0.8923], ["Zr", 0.6649, 0.6249, 0.7541], ["O", 0.174, 0.8275, 0.6637], ["N", 0.3315, 0.1115, 0.7978], ["O", 0.2473, 0.5646, 0.7258], ["O", 0.8321, 0.1794, 0.6627], ["O", 0.1735, 0.061, 0.7351], ["Zr", 0.3785, 0.1835, 0.871], ["O", 0.8861, 0.6355, 0.7689], ["O", 0.4106, 0.891, 0.72], ["O", 0.6706, 0.8476, 0.9628], ["O", 0.0155, 0.869, 0.9082], ["O", 0.3481, 0.5734, 0.8491], ["Zr", 0.5966, 0.992, 0.867], ["N", 0.803, 0.4182, 0.8073], ["Zr", 0.7569, 0.0114, 0.9324], ["Zr", 0.3727, 0.2399, 0.7584], ["O", 0.0292, 0.4513, 0.7672], ["O", 0.583, 0.2437, 0.7666], ["O", 0.672, 0.3314, 0.6626], ["O", 0.1916, 0.7557, 0.7741], ["O", 0.5778, 0.664, 0.7176], ["Zr", 0.9482, 0.3253, 0.6928], ["N", 0.273, 0.2681, 0.846], ["O", 0.6805, 0.9297, 0.8353], ["O", 0.4486, 0.0439, 0.8462], ["O", 0.775, 0.6386, 0.9061], ["N", 0.8528, 0.6781, 0.6679], ["Zr", 0.9536, 0.659, 0.9285], ["O", 0.3254, 0.1606, 0.6656], ["N", 0.6113, 0.6063, 0.8579], ["O", 0.9604, 0.5151, 0.7165], ["Ti", 0.5086, 0.6758, 0.8809], ["Zr", 0.9757, 0.3587, 0.9272], ["Zr", 0.5916, 0.2148, 0.813], ["O", 0.4949, 0.4898, 0.9648], ["Zr", 0.981, 0.6354, 0.8161], ["O", 0.0408, 0.4966, 0.8403], ["Zr", 0.3834, 0.5472, 0.6933], ["Zr", 0.5398, 0.3501, 0.6918], ["O", 0.5128, 0.9794, 0.7883], ["Zr", 0.5306, 0.1899, 0.9359], ["Ti", 0.2133, 0.6224, 0.8661]]}, "structure_after_r2scan": {"lattice_angstrom": [[9.228, 5.328, 0.0], [-9.228, 5.328, 0.0], [0.0, 0.0, 43.775]], "sites_fractional": [["Si", 0.0005, 0.4998, 0.6234], ["Si", 0.1679, 0.8325, 0.6249], ["Si", 0.9975, 0.9992, 0.6289], ["Si", 0.1659, 0.3358, 0.629], ["Si", 0.3351, 0.6649, 0.6262], ["Si", 0.331, 0.165, 0.6268], ["Si", 0.5, 0.4962, 0.6265], ["Si", 0.6638, 0.8329, 0.6254], ["Si", 0.4974, 0.9992, 0.6254], ["Si", 0.667, 0.3308, 0.625], ["Si", 0.8343, 0.6661, 0.6268], ["Si", 0.8312, 0.1656, 0.6252], ["C", 0.1684, 0.6665, 0.6112], ["C", 0.3316, 0.0, 0.6115], ["C", 0.1647, 0.1669, 0.6137], ["C", 0.3329, 0.498, 0.6121], ["C", 0.4984, 0.8334, 0.6115], ["C", 0.4988, 0.3294, 0.6116], ["C", 0.6672, 0.6659, 0.6122], ["C", 0.833, 0.9993, 0.6121], ["C", 0.665, 0.1641, 0.6112], ["C", 0.8329, 0.4999, 0.6114], ["C", 0.0004, 0.8339, 0.6126], ["C", 0.9998, 0.3326, 0.6116], ["Si", 0.1674, 0.6667, 0.5682], ["Si", 0.3328, 0.0003, 0.5684], ["Si", 0.1661, 0.1669, 0.5696], ["Si", 0.3328, 0.499, 0.569], ["Si", 0.4997, 0.8332, 0.5685], ["Si", 0.4992, 0.3323, 0.5687], ["Si", 0.6669, 0.6663, 0.5689], ["Si", 0.8337, 0.9999, 0.5689], ["Si", 0.666, 0.1658, 0.5683], ["Si", 0.8329, 0.5003, 0.5683], ["Si", 0.9998, 0.8338, 0.569], ["Si", 0.0006, 0.3331, 0.5685], ["C", 0.1667, 0.5, 0.5542], ["C", 0.3333, 0.8333, 0.5542], ["C", 0.1667, 1.0, 0.5542], ["C", 0.3333, 0.3333, 0.5542], ["C", 0.5, 0.6667, 0.5542], ["C", 0.5, 0.1667, 0.5542], ["C", 0.6667, 0.5, 0.5542], ["C", 0.8333, 0.8333, 0.5542], ["C", 0.6667, 1.0, 0.5542], ["C", 0.8333, 0.3333, 0.5542], ["C", 0.0, 0.6667, 0.5542], ["C", 0.0, 0.1667, 0.5542], ["Si", 0.1667, 0.5, 0.511], ["Si", 0.3333, 0.8333, 0.511], ["Si", 0.1667, 1.0, 0.511], ["Si", 0.3333, 0.3333, 0.511], ["Si", 0.5, 0.6667, 0.511], ["Si", 0.5, 0.1667, 0.511], ["Si", 0.6667, 0.5, 0.511], ["Si", 0.8333, 0.8333, 0.511], ["Si", 0.6667, 1.0, 0.511], ["Si", 0.8333, 0.3333, 0.511], ["Si", 0.0, 0.6667, 0.511], ["Si", 0.0, 0.1667, 0.511], ["C", 0.1667, 0.6667, 0.4966], ["C", 0.3333, 0.0, 0.4966], ["C", 0.1667, 0.1667, 0.4966], ["C", 0.3333, 0.5, 0.4966], ["C", 0.5, 0.8333, 0.4966], ["C", 0.5, 0.3333, 0.4966], ["C", 0.6667, 0.6667, 0.4966], ["C", 0.8333, 0.0, 0.4966], ["C", 0.6667, 0.1667, 0.4966], ["C", 0.8333, 0.5, 0.4966], ["C", 0.0, 0.8333, 0.4966], ["C", 0.0, 0.3333, 0.4966], ["Si", 0.1667, 0.6667, 0.4535], ["Si", 0.3333, 0.0, 0.4535], ["Si", 0.1667, 0.1667, 0.4535], ["Si", 0.3333, 0.5, 0.4535], ["Si", 0.5, 0.8333, 0.4535], ["Si", 0.5, 0.3333, 0.4535], ["Si", 0.6667, 0.6667, 0.4535], ["Si", 0.8333, 0.0, 0.4535], ["Si", 0.6667, 0.1667, 0.4535], ["Si", 0.8333, 0.5, 0.4535], ["Si", 0.0, 0.8333, 0.4535], ["Si", 0.0, 0.3333, 0.4535], ["C", 1.0, 0.5, 0.4392], ["C", 0.1667, 0.8333, 0.4392], ["C", 0.0, 0.0, 0.4392], ["C", 0.1667, 0.3333, 0.4392], ["C", 0.3333, 0.6667, 0.4392], ["C", 0.3333, 0.1667, 0.4392], ["C", 0.5, 0.5, 0.4392], ["C", 0.6667, 0.8333, 0.4392], ["C", 0.5, 1.0, 0.4392], ["C", 0.6667, 0.3333, 0.4392], ["C", 0.8333, 0.6667, 0.4392], ["C", 0.8333, 0.1667, 0.4392], ["Si", 1.0, 0.5, 0.3959], ["Si", 0.1667, 0.8333, 0.3959], ["Si", 0.0, 0.0, 0.3959], ["Si", 0.1667, 0.3333, 0.3959], ["Si", 0.3333, 0.6667, 0.3959], ["Si", 0.3333, 0.1667, 0.3959], ["Si", 0.5, 0.5, 0.3959], ["Si", 0.6667, 0.8333, 0.3959], ["Si", 0.5, 1.0, 0.3959], ["Si", 0.6667, 0.3333, 0.3959], ["Si", 0.8333, 0.6667, 0.3959], ["Si", 0.8333, 0.1667, 0.3959], ["C", 0.1667, 0.6667, 0.3815], ["C", 0.3333, 0.0, 0.3815], ["C", 0.1667, 0.1667, 0.3815], ["C", 0.3333, 0.5, 0.3815], ["C", 0.5, 0.8333, 0.3815], ["C", 0.5, 0.3333, 0.3815], ["C", 0.6667, 0.6667, 0.3815], ["C", 0.8333, 0.0, 0.3815], ["C", 0.6667, 0.1667, 0.3815], ["C", 0.8333, 0.5, 0.3815], ["C", 0.0, 0.8333, 0.3815], ["C", 0.0, 0.3333, 0.3815], ["H", 0.1667, 0.6667, 0.3571], ["H", 0.3333, 0.0, 0.3571], ["H", 0.1667, 0.1667, 0.3571], ["H", 0.3333, 0.5, 0.3571], ["H", 0.5, 0.8333, 0.3571], ["H", 0.5, 0.3333, 0.3571], ["H", 0.6667, 0.6667, 0.3571], ["H", 0.8333, 0.0, 0.3571], ["H", 0.6667, 0.1667, 0.3571], ["H", 0.8333, 0.5, 0.3571], ["H", 0.0, 0.8333, 0.3571], ["H", 0.0, 0.3333, 0.3571], ["Si", 0.9979, 0.4993, 0.999], ["Si", 0.1652, 0.8375, 0.9968], ["Si", 0.0013, 0.0021, 0.9994], ["Si", 0.1647, 0.3342, 0.9978], ["Si", 0.3333, 0.6657, 0.008], ["Si", 0.335, 0.1688, 0.9986], ["Si", 0.5031, 0.4993, 0.001], ["Si", 0.6698, 0.8336, 0.9997], ["Si", 0.4936, 0.9957, 0.9996], ["Si", 0.6666, 0.3337, 0.0014], ["Si", 0.8346, 0.6665, 0.0008], ["Si", 0.833, 0.1698, 0.9983], ["C", 0.1659, 0.6688, 0.0127], ["C", 0.3308, 0.9995, 0.0137], ["C", 0.1679, 0.17, 0.0133], ["C", 0.3326, 0.4985, 0.0143], ["C", 0.501, 0.8331, 0.0143], ["C", 0.5, 0.3329, 0.0153], ["C", 0.6677, 0.6675, 0.0144], ["C", 0.8345, 0.0023, 0.0137], ["C", 0.6634, 0.1629, 0.0139], ["C", 0.8346, 0.4998, 0.015], ["C", 0.0011, 0.8353, 0.0141], ["C", 0.0008, 0.3354, 0.0135], ["Si", 0.1658, 0.6673, 0.0577], ["Si", 0.3323, 0.0004, 0.0569], ["Si", 0.1667, 0.1672, 0.0567], ["Si", 0.3327, 0.4987, 0.0582], ["Si", 0.5009, 0.834, 0.0583], ["Si", 0.4998, 0.3326, 0.0576], ["Si", 0.6675, 0.6669, 0.0574], ["Si", 0.8342, 0.0006, 0.0569], ["Si", 0.6658, 0.1657, 0.0571], ["Si", 0.8334, 0.4993, 0.0576], ["Si", 0.0009, 0.8345, 0.057], ["Si", 0.9996, 0.3329, 0.0568], ["C", 0.1667, 0.5, 0.0718], ["C", 0.3333, 0.8333, 0.0718], ["C", 0.1667, 1.0, 0.0718], ["C", 0.3333, 0.3333, 0.0718], ["C", 0.5, 0.6667, 0.0718], ["C", 0.5, 0.1667, 0.0718], ["C", 0.6667, 0.5, 0.0718], ["C", 0.8333, 0.8333, 0.0718], ["C", 0.6667, 1.0, 0.0718], ["C", 0.8333, 0.3333, 0.0718], ["C", 0.0, 0.6667, 0.0718], ["C", 0.0, 0.1667, 0.0718], ["Si", 0.1667, 0.5, 0.115], ["Si", 0.3333, 0.8333, 0.115], ["Si", 0.1667, 1.0, 0.115], ["Si", 0.3333, 0.3333, 0.115], ["Si", 0.5, 0.6667, 0.115], ["Si", 0.5, 0.1667, 0.115], ["Si", 0.6667, 0.5, 0.115], ["Si", 0.8333, 0.8333, 0.115], ["Si", 0.6667, 1.0, 0.115], ["Si", 0.8333, 0.3333, 0.115], ["Si", 0.0, 0.6667, 0.115], ["Si", 0.0, 0.1667, 0.115], ["C", 0.1667, 0.6667, 0.1294], ["C", 0.3333, 0.0, 0.1294], ["C", 0.1667, 0.1667, 0.1294], ["C", 0.3333, 0.5, 0.1294], ["C", 0.5, 0.8333, 0.1294], ["C", 0.5, 0.3333, 0.1294], ["C", 0.6667, 0.6667, 0.1294], ["C", 0.8333, 0.0, 0.1294], ["C", 0.6667, 0.1667, 0.1294], ["C", 0.8333, 0.5, 0.1294], ["C", 0.0, 0.8333, 0.1294], ["C", 0.0, 0.3333, 0.1294], ["Si", 0.1667, 0.6667, 0.1726], ["Si", 0.3333, 0.0, 0.1726], ["Si", 0.1667, 0.1667, 0.1726], ["Si", 0.3333, 0.5, 0.1726], ["Si", 0.5, 0.8333, 0.1726], ["Si", 0.5, 0.3333, 0.1726], ["Si", 0.6667, 0.6667, 0.1726], ["Si", 0.8333, 0.0, 0.1726], ["Si", 0.6667, 0.1667, 0.1726], ["Si", 0.8333, 0.5, 0.1726], ["Si", 0.0, 0.8333, 0.1726], ["Si", 0.0, 0.3333, 0.1726], ["C", 1.0, 0.5, 0.1868], ["C", 0.1667, 0.8333, 0.1868], ["C", 0.0, 0.0, 0.1868], ["C", 0.1667, 0.3333, 0.1868], ["C", 0.3333, 0.6667, 0.1868], ["C", 0.3333, 0.1667, 0.1868], ["C", 0.5, 0.5, 0.1868], ["C", 0.6667, 0.8333, 0.1868], ["C", 0.5, 1.0, 0.1868], ["C", 0.6667, 0.3333, 0.1868], ["C", 0.8333, 0.6667, 0.1868], ["C", 0.8333, 0.1667, 0.1868], ["Si", 1.0, 0.5, 0.2301], ["Si", 0.1667, 0.8333, 0.2301], ["Si", 0.0, 0.0, 0.2301], ["Si", 0.1667, 0.3333, 0.2301], ["Si", 0.3333, 0.6667, 0.2301], ["Si", 0.3333, 0.1667, 0.2301], ["Si", 0.5, 0.5, 0.2301], ["Si", 0.6667, 0.8333, 0.2301], ["Si", 0.5, 1.0, 0.2301], ["Si", 0.6667, 0.3333, 0.2301], ["Si", 0.8333, 0.6667, 0.2301], ["Si", 0.8333, 0.1667, 0.2301], ["C", 0.1667, 0.6667, 0.2445], ["C", 0.3333, 0.0, 0.2445], ["C", 0.1667, 0.1667, 0.2445], ["C", 0.3333, 0.5, 0.2445], ["C", 0.5, 0.8333, 0.2445], ["C", 0.5, 0.3333, 0.2445], ["C", 0.6667, 0.6667, 0.2445], ["C", 0.8333, 0.0, 0.2445], ["C", 0.6667, 0.1667, 0.2445], ["C", 0.8333, 0.5, 0.2445], ["C", 0.0, 0.8333, 0.2445], ["C", 0.0, 0.3333, 0.2445], ["H", 0.1667, 0.6667, 0.2689], ["H", 0.3333, 0.0, 0.2689], ["H", 0.1667, 0.1667, 0.2689], ["H", 0.3333, 0.5, 0.2689], ["H", 0.5, 0.8333, 0.2689], ["H", 0.5, 0.3333, 0.2689], ["H", 0.6667, 0.6667, 0.2689], ["H", 0.8333, 0.0, 0.2689], ["H", 0.6667, 0.1667, 0.2689], ["H", 0.8333, 0.5, 0.2689], ["H", 0.0, 0.8333, 0.2689], ["H", 0.0, 0.3333, 0.2689], ["Zr", 0.1563, 0.1688, 0.6936], ["O", 0.0185, 0.2306, 0.827], ["O", 0.4745, 0.9736, 0.962], ["N", 0.8098, 0.1906, 0.786], ["N", 0.8781, 0.6557, 0.8508], ["N", 0.3383, 0.1683, 0.9591], ["N", 0.5007, 0.4832, 0.665], ["Zr", 0.8482, 0.804, 0.8736], ["Zr", 0.8036, 0.8232, 0.6896], ["Zr", 0.8067, 0.3981, 0.7579], ["Zr", 0.0836, 0.2208, 0.8721], ["N", 0.5081, 0.3155, 0.9048], ["O", 0.0032, 0.0003, 0.8541], ["O", 0.949, 0.0217, 0.7817], ["N", 0.1581, 0.34, 0.6691], ["N", 0.5418, 0.329, 0.8425], ["O", 0.8618, 0.8079, 0.733], ["O", 0.3262, 0.01, 0.9081], ["O", 0.2083, 0.2651, 0.7803], ["Zr", 0.5861, 0.0601, 0.7417], ["O", 0.1737, 0.3493, 0.96], ["O", 0.6734, 0.7378, 0.789], ["O", 0.7738, 0.2398, 0.7236], ["N", 0.9895, 0.9946, 0.669], ["Ti", 0.139, 0.6148, 0.7428], ["O", 0.5005, 0.4438, 0.7805], ["O", 0.0038, 0.5083, 0.9613], ["Ti", 0.1496, 0.0001, 0.9361], ["O", 0.6608, 0.8306, 0.6627], ["N", 0.1589, 0.8385, 0.9569], ["O", 0.1431, 0.6677, 0.906], ["O", 0.685, 0.9492, 0.7446], ["O", 0.0789, 0.8733, 0.8029], ["O", 0.0036, 0.5072, 0.6616], ["O", 0.6732, 0.4522, 0.7286], ["O", 0.3563, 0.341, 0.7167], ["O", 0.6852, 0.8551, 0.8926], ["O", 0.3421, 0.6612, 0.6633], ["Zr", 0.4482, 0.4524, 0.8273], ["Ti", 0.3487, 0.9652, 0.6921], ["O", 0.6075, 0.0585, 0.9115], ["O", 0.9105, 0.1498, 0.9032], ["Zr", 0.0113, 0.2382, 0.7675], ["O", 0.4807, 0.9994, 0.6628], ["Ti", 0.0074, 0.6624, 0.6848], ["O", 0.4158, 0.5536, 0.912], ["O", 0.7283, 0.2012, 0.8497], ["O", 0.1993, 0.7488, 0.8384], ["O", 0.0227, 0.2178, 0.7219], ["Zr", 0.3287, 0.8378, 0.9225], ["Zr", 0.3534, 0.3636, 0.9327], ["O", 0.4519, 0.1424, 0.7157], ["Zr", 0.1254, 0.0922, 0.8134], ["Zr", 0.7063, 0.4714, 0.8739], ["O", 0.8422, 0.6614, 0.9644], ["Zr", 0.7247, 0.9449, 0.7897], ["O", 0.0122, 0.0069, 0.9617], ["O", 0.2022, 0.1747, 0.9058], ["N", 0.4023, 0.7882, 0.8825], ["O", 0.1151, 0.7759, 0.719], ["Zr", 0.0458, 0.8572, 0.7553], ["O", 0.8556, 0.4343, 0.9073], ["N", 0.838, 0.1818, 0.9595], ["Ti", 0.8875, 0.3073, 0.825], ["O", 0.6642, 0.3298, 0.9645], ["Zr", 0.3084, 0.9056, 0.8066], ["O", 0.1246, 0.4114, 0.8925], ["Zr", 0.6706, 0.622, 0.7543], ["O", 0.1729, 0.8242, 0.6633], ["N", 0.3329, 0.1082, 0.7976], ["O", 0.2561, 0.5643, 0.7272], ["O", 0.8322, 0.176, 0.6625], ["O", 0.1748, 0.0569, 0.7351], ["Zr", 0.3743, 0.174, 0.8714], ["O", 0.8887, 0.6303, 0.7691], ["O", 0.4112, 0.8896, 0.7192], ["O", 0.6679, 0.8434, 0.9628], ["O", 0.0126, 0.8643, 0.9082], ["O", 0.3413, 0.5625, 0.8492], ["Zr", 0.5922, 0.9836, 0.8665], ["N", 0.7989, 0.412, 0.8075], ["Zr", 0.7508, 0.0045, 0.9321], ["Zr", 0.3741, 0.2383, 0.7585], ["O", 0.0335, 0.4505, 0.7679], ["O", 0.5842, 0.2399, 0.7662], ["O", 0.6711, 0.3293, 0.6623], ["O", 0.1946, 0.7582, 0.7728], ["O", 0.5813, 0.658, 0.7177], ["Zr", 0.9495, 0.3216, 0.6923], ["N", 0.2676, 0.2568, 0.8465], ["O", 0.6678, 0.9151, 0.8346], ["O", 0.4431, 0.0352, 0.8463], ["O", 0.7725, 0.6341, 0.906], ["N", 0.8542, 0.6758, 0.6676], ["Zr", 0.9506, 0.6545, 0.9288], ["O", 0.326, 0.1578, 0.6654], ["N", 0.6039, 0.5965, 0.8578], ["O", 0.9654, 0.511, 0.7165], ["Ti", 0.5022, 0.6664, 0.8805], ["Zr", 0.9718, 0.3535, 0.9273], ["Zr", 0.5882, 0.2093, 0.8127], ["O", 0.4899, 0.4869, 0.9647], ["Zr", 0.9779, 0.6302, 0.8165], ["O", 0.0349, 0.4895, 0.8406], ["Zr", 0.3867, 0.5475, 0.6934], ["Zr", 0.5431, 0.3496, 0.6919], ["O", 0.5127, 0.9777, 0.7878], ["Zr", 0.5292, 0.1848, 0.9361], ["Ti", 0.2092, 0.6159, 0.8664]]}, "definitions": "The barrier for holes is the channel's valence edge less the insulator's, and that for electrons is the insulator's conduction edge less the channel's. By our own rule, the glass's valence edge passes over one filled level for every 20 anions, which in oxides usually puts it 0.2 to 0.7 eV under the highest, and with nitrogen can put it further. Its conduction edge passes over up to as many empty levels that are spread over fewer than ten atoms.", "run_times": ["r²SCAN and HSE06 on the channel's crystal (8 atoms): 8 s on 16 vCPUs (Intel Xeon).", "melt, quench and vibrations of the glass with PET-MAD, 6 runs (99 atoms): 643 to 735 s each on 4 vCPUs (Intel Xeon).", "r²SCAN relaxation of the glass in the DFT code, 6 runs (99 atoms): 232 to 720 s each on 16 vCPUs (Intel Xeon).", "levels of the glass in the DFT code, once with HSE06 and twice with dielectric-dependent PBE0, 6 runs (99 atoms): 301 to 683 s each on 16 vCPUs (Intel Xeon).", "melt and quench of the insulator on the channel with PET-MAD, 10 runs (277 atoms): 645 to 2,069 s each on 16 vCPUs (AMD EPYC, Intel Xeon).", "r²SCAN relaxation of the stack in the DFT code, 10 runs (373 atoms): 207 to 551 s each on 16 vCPUs (Intel Xeon)."]}